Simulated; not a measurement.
{"formula": "MnRhGe", "space_group": "Pnma", "property": "magnetic ground state among collinear orders", "method": {"name": "r²SCAN", "program": "dft", "known_error": "On metals of V to Ni other than oxides and halides in our tests, it told rightly whether a magnet has a net moment or is an antiferromagnet in 82 of 96, made strong magnets' net moments 14% too large on average, and gave moments to 13 of 22 that have no magnetic order. Its competing phases and elements may have used any of our builds. Put on one zero, their energies agreed within 0.13 meV per atom in nine of ten, but about one magnetic run in fifty ended in another state."}, "notes": ["The moments are spins alone, and a site's is that within a sphere whose radius is about 0.4 of its atom's shortest bond.", "Moments that are too large can reverse the polarisation's sign, as they do in iron.", "The crystal lies 23 meV per atom above another structure of this formula, a measured one (COD 1535989) in space group Ima2.", "In our tests r²SCAN made most magnetic metals' net moments too large, a few by over half. A weak moment can be several times too large, and even a large one may not be real.", "r²SCAN's large moments on Mn made several metals' volumes over 5% too large in our tests."], "caution": "Some of these results are doubtful; see the notes after them.", "structure": {"cell": {"a": 6.179, "b": 3.915, "c": 7.385}, "sites": [["Mn", "4c", 0.0306, 0.25, 0.186], ["Rh", "4c", 0.161, 0.25, 0.5636], ["Ge", "4c", 0.2669, 0.25, 0.8788]], "relaxed_in": "r²SCAN", "starting_structure": "a calculated one from the Alexandria database"}, "values": {"magnetic_order": "ferromagnetic", "kind_of_order_is_decided_in_this_method": true, "net_moment_μB_per_formula_unit": 3.92, "magnetisation_T": 1.02, "site_moments_μB": {"Mn": 3.9, "Rh": 0.18, "Ge": -0.09}, "spin_polarisation_at_fermi_level_percent": -3, "list_of_orders": [{"order": "parallel spins", "energy_meV_per_magnetic_atom": 0}, {"order": "spins opposed in half of the Mn–Mn pairs at 3.23 Å, all at 3.39 Å and half at 7.38 Å", "energy_meV_per_magnetic_atom": 35}, {"order": "spins opposed in half of the Mn–Mn pairs at 3.23 Å, none at 3.39 Å and half at 7.38 Å", "energy_meV_per_magnetic_atom": 43}, {"order": "spins opposed in all of the Mn–Mn pairs at 3.23 Å, none at 3.39 Å and none at 7.38 Å", "energy_meV_per_magnetic_atom": 65}]}, "ground_state": {"method": "r²SCAN", "program": "dft", "energy_above_hull_meV_per_atom": 23}, "notes_on_the_results": {"notes": ["By their coarse meshes of k-points, the list's energies can be several meV off.", "The polarisation is averaged over about 0.1 eV, and is negative since it favours the minority spin.", "The crystal's relaxation moved far from the starting structure.", "This is the lowest state found from 18 collinear starts. The list's distances and energies, per Mn, are from rougher runs with fewer k-points, on the structure relaxed from parallel spins. With the two compared states relaxed and with the full k-points, the best other state lies 26 meV per Mn higher. The list leaves out further states, from +75 up."]}}